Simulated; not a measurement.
{"formula": "BaZn(BO3)F", "space_group": "P-6", "property": "relaxed structure and formation energy", "method": {"name": "r²SCAN", "program": "dft", "known_error": "On oxides and halides in our tests, it missed measured formation enthalpies by 0.07 eV per atom and volumes by 1% on average. Its competing phases and elements may have used one too. Put on one zero, their energies agreed within 0.13 meV per atom in nine of ten, but about one magnetic run in fifty ended in another state."}, "notes": ["A learned potential took the relaxation's first steps, and DFT finished it. No distortion of lower symmetry was looked for, except any that an order of spins or orbitals brings, so the crystal may be unstable against one.", "The hull is built from a list of measured and predicted phases of these elements, in the same method. Most of those were relaxed by a learned potential and then loosely by DFT, which in a few left the potential's cell as it was.", "The formation energy is relative to bcc Ba, hcp Zn, α-rhombohedral B, O₂ molecules and F₂ molecules.", "Our list of phases has no other structure of this formula, so none was compared.", "The gap in r²SCAN is typically 20 to 30% too narrow, by our tests."], "structure": {"cell": {"a": 5.062, "c": 4.294}, "sites": [["Ba", "1a", 0, 0, 0], ["Zn", "1d", "1/3", "2/3", 0.5], ["B", "1f", "2/3", "1/3", 0.5], ["O", "3k", 0.3837, 0.074, 0.5], ["F", "1c", "1/3", "2/3", 0]], "relaxed_in": "r²SCAN", "before_relaxation": {"source": "a measured one from the Crystallography Open Database", "space_group": "P-6", "cell": {"a": 5.066, "c": 4.28}, "sites": [["Ba", "1a", 0, 0, 0], ["Zn", "1d", "1/3", "2/3", 0.5], ["B", "1f", "2/3", "1/3", 0.5], ["O", "3k", 0.3862, 0.0732, 0.5], ["F", "1c", "1/3", "2/3", 0]]}}, "values": {"formation_energy_eV_per_atom": -2.809, "energy_above_hull_meV_per_atom": 8, "cohesive_energy_eV_per_atom": 5.54, "band_gap_eV": 4.25, "gap_is_direct": false, "least_direct_gap_eV": 4.82, "density_g_per_cm3": 4.89, "volume_Å3_per_atom": 13.61, "magnetic_order": "none", "dimensions_of_bonding": 3, "is_polar": false, "nearest_neighbours_Å": {"B–O": 1.38, "Zn–O": 1.95, "Zn–F": 2.15, "Ba–O": 2.79}, "neighbours": {"Ba": "6 O at 2.79 Å and 3 F at 2.92 Å", "Zn": "3 O at 1.95 Å and 2 F at 2.15 Å [ZnO₃F₂ trigonal bipyramid]", "B": "3 O at 1.38 Å", "O": "1 B at 1.38 Å, 1 Zn at 1.95 Å (B–O–Zn 122°) and 2 Ba at 2.79 Å", "F": "2 Zn at 2.15 Å (180° apart) and 3 Ba at 2.92 Å"}, "shortest_distances_of_other_pairs_Å": {"Ba–Zn": 3.63}, "lowest_mixture_of_other_formulas": [{"formula": "Ba3B6O11F2", "space_group": "P2_1", "share_of_atoms": 0.393, "formation_energy_eV_per_atom": -3.041, "structure_is_from": "the Materials Project"}, {"formula": "ZnO", "space_group": "P6_3mc", "share_of_atoms": 0.25, "formation_energy_eV_per_atom": -1.636, "structure_is_from": "the Materials Project"}, {"formula": "Ba5Zn2(BO3)4F2", "space_group": "C2/c", "share_of_atoms": 0.223, "formation_energy_eV_per_atom": -2.925, "structure_is_from": "the Materials Project"}, {"formula": "BaF2", "space_group": "Fm-3m", "share_of_atoms": 0.134, "formation_energy_eV_per_atom": -4.183, "structure_is_from": "the Materials Project"}], "energy_above_that_mixture_meV_per_atom": 8}, "measured": ["Measured at an unlisted temperature: a = 5.066 Å and c = 4.280 Å (Li and Chen, Inorganic Chemistry, 2010; COD 4314760). The relaxed volume is 0.2% larger. In the measured cell, the relaxed fractional coordinates put every atom within 0.02 Å of its measured place.", "Measured: optical gap 5.56 eV (UV cut-off).", "Measured: volume 13.59 Å³/atom (diffraction)."], "notes_on_the_results": {"notes": ["Through its 6 O and 3 F, Ba shares faces with 2 Ba, edges with 6 Zn, and corners with 6 Ba and 6 B. Through its 3 O and 2 F, Zn shares edges with 6 Ba, and corners with 2 Zn (Zn–F–Zn 180°) and 3 B. Through its 3 O, B shares corners with 6 Ba and 3 Zn.", "The relaxed crystal is itself among the listed phases, one from the Materials Project, and the Materials Project or the COD lists a sample in its space group.", "No moments survive from a start with parallel spins.", "The band gap is indirect, from K to Γ. The least direct gap lies at Γ."]}, "run_times": {"relaxation_and_ground_state": ["r²SCAN single point, 2 runs (7 atoms): 7 s (576 k-points) and 8 s (150 k-points, spin-polarised) on 4 vCPUs (Intel Xeon).", "r²SCAN relaxation (7 atoms, 150 k-points, 5 steps): 5 s on 4 vCPUs (AMD EPYC 9R05).", "r²SCAN single point with band energies, 2 runs (7 atoms, 150 k-points): 5 s (bands at 18 k-points) and 15 s (bands at 84 k-points) on 4 vCPUs.", "Together these used 2.7 vCPU-minutes."]}}